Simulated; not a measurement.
{"film": "amorphous MgSiO₃", "guest": "Ba", "charge": "+2", "method": "Plane-wave PAW DFT in our DFT code, at Γ, in fixed periodic cells with one added atom of the guest. Many starts were proposed by a learned potential, and r²SCAN found every structure here, with a cutoff of 330 eV, coarse grids and a held total spin. Energies are single points at those structures, with a free spin and the program's search for lower electronic states, in r²SCAN, r²SCAN+rVV10 and PBEsol at 570 eV, and in HSE06 and DD-PBE0 at 510 eV. (The cutoffs are smooth, and the program's warnings quote their upper ends, 10% higher.) Another method may prefer another site, spin or path than r²SCAN's. DD-PBE0 is PBE0 with 1/ε∞ of exact exchange, here 0.4. A full shell with a wide gap was tested for a magnetic state only in r²SCAN. There is no spin–orbit coupling, and no thermal or zero-point term. A cell's highest filled and lowest empty Kohn–Sham levels are given where they lie at the guest, shifted for its images, which can put them outside the gap.", "cells": "The film is modelled by 5 periodic cells, with no surface, which were chosen from 8 for a low energy and a wide gap. They were quenched from the melt, with springs to keep hot anions from pairing: 5 by the learned potential NEP89, under 1 GPa, at a median of about 9 K/ps. The learned potential PET-MAD-S 1.6 then annealed each briefly and kept whichever of 210 or more local disturbances lowered it, and r²SCAN+rVV10 relaxed it to zero stress. This record uses 2 of them.", "check_against_measurements": "This film and charge haven't been checked. In the method's main check, which it missed, singly charged ions' barriers in SiO₂ and As₂Se₃ were about a quarter too low. Six looser comparisons were from 56% too low to 31% too high, and four disputed or doubtful measurements were missed by factors of 2 to 9.", "known_errors": "Cells' barriers scatter by a median 21% of their mean. A missed chain leaves a barrier too high, and a missed site too low. Searched twice as hard from another seed, 11 barriers under 2.8 eV moved by a mean of 7% (37% at worst). Higher ones are usually too high: 11 moved by a mean of 12% (39% at worst), mostly downwards. The RPA, at r²SCAN's structures, differed from 113 full shells' barriers by a mean of 4%, and VASP's r²SCAN from 14 barriers by 1%. In cells four times as large, 9 barriers at charge +1 moved by a mean of 1.4%, and 3 other saddles weren't found again. Real films have rarer and deeper traps, and other defects, than a few small cells do.", "film_alone": {"atoms_in_a_cell": {"Mg": 22, "O": 66, "Si": 22}, "density_g_per_cm3": 2.81, "r²SCAN_permittivity_at_Γ_as_a_median_of_three_cells": {"static": 7.14, "optical": 2.53}, "gap_at_Γ_eV": {"r²SCAN": 4.49, "r²SCAN+rVV10": 4.39, "PBEsol": 3.8, "HSE06": 5.57, "DD-PBE0": 7.84}}, "definitions": "A cell's barrier is the highest top on the lowest chain of hops found that takes the guest from its lowest site to a site at least 10 Å away, and counts from the lowest site. The search, in r²SCAN, pulled the guest from the low sites in many directions, ran elastic bands between some of them, converged the saddles that mattered, and relaxed to both sides of each. The other methods were run only at the first site and r²SCAN's one or two highest tops, so they can miss their own highest. It's that atom's own barrier, with no field and no other defect. The charge is the whole cell's, and the barrier has no correction for its images. The film's strain energy is that of its atoms as they stand, with the guest taken away, over the untouched film. Its lasting change compares the last site with the first, each emptied and relaxed. Two of the film's atoms count as bonded up to 0.33 Å over their covalent radii's sum, unless both are Si, Ge, B or P and they share two or more N, O or C neighbours. A bond is listed as broken or made only if their distance also changes by over 0.5 Å, and a metal's contacts with metals, Si or Ge aren't listed.", "this_charge's_mean_energy_over_the_stablest_at_mid-gap_eV": {"r²SCAN": 0.0, "HSE06": 0.0}, "mean_barrier_eV": {"r²SCAN": 4.5, "r²SCAN+rVV10": 4.53, "PBEsol": 4.23, "HSE06": 4.31, "DD-PBE0": 4.2}, "methods_spread_percent_of_r²SCAN's": 7, "methods_agree_on_the_cells'_order": true, "rates": {"about": "log₁₀ of the rate a second of such a move, from each method's mean barrier, with an assumed prefactor of 10¹³ a second, no field, and the film and the charge unchanged. An error of 0.2 eV is 1.5 powers of ten at 400 °C.", "100 °C": {"r²SCAN": -47.8, "r²SCAN+rVV10": -48.2, "PBEsol": -44.1, "HSE06": -45.2, "DD-PBE0": -43.7, "r²SCAN's_slowest_and_fastest_cells": [-56.5, -39.1]}, "400 °C": {"r²SCAN": -20.7, "r²SCAN+rVV10": -20.9, "PBEsol": -18.7, "HSE06": -19.3, "DD-PBE0": -18.4, "r²SCAN's_slowest_and_fastest_cells": [-25.5, -15.9]}}, "by_cell": {"cell 1": {"search": "5 paths that a learned potential proposed, 224 pulls and 10 bands met 83 sites and 26 converged saddles, in 9,095 force calls, of which the last 4,934 gained little or nothing.", "barrier_eV": {"r²SCAN": 3.86, "r²SCAN+rVV10": 3.89, "PBEsol": 3.68, "HSE06": 3.67, "DD-PBE0": 3.49}, "r²SCAN": {"lowest_site": {"film's_bonds_changed": {"broken": {"Mg–O": 5}, "made": {"Mg–O": 7}}, "neighbours_Å": "O 2.58, O 2.67, O 2.72, O 2.80, O 2.83, O 3.05, O 3.14, O 3.35", "guest's_Bader_charge_e": 1.65, "cell's_moment_μB": 0, "film's_strain_energy_eV": 2.08, "atoms_within_3.6_Å_of_the_guest_xyz": "O -0.82 -0.10 -2.44; O 1.67 -2.05 0.35; O 2.56 0.89 0.04; O -0.69 0.61 2.65; O -1.05 -2.03 1.67; O 0.88 2.83 0.70; O 1.72 -0.26 2.62; Mg 1.04 -2.09 2.13; O -1.54 2.41 -1.74; Si 2.45 2.38 0.71; Mg -2.21 -0.74 2.59; Si -1.85 1.15 -2.72; O -3.42 -0.87 -0.10"}, "highest_top": {"distance_from_the_lowest_site_Å": 9.5, "film's_bonds_changed_since_then": {"broken": {"Mg–O": 6}, "made": {"Mg–O": 7}}, "neighbours_Å": "O 2.54, O 2.56, O 2.56, O 2.61, O 2.79, O 3.17, O 3.24, O 3.28, O 3.32", "guest's_Bader_charge_e": 1.64, "cell's_moment_μB": 0, "film's_strain_energy_eV": 3.95, "atoms_within_3.6_Å_of_the_guest_xyz": "O -1.75 -1.78 -0.47; O 0.77 0.91 -2.27; O 1.16 2.28 -0.02; O -0.79 1.09 2.23; O -1.27 -1.54 1.95; Si 1.85 1.85 -1.51; Si -0.98 -0.33 3.00; O -1.86 -0.31 -2.56; Si -1.50 -2.69 0.82; O -3.06 1.03 0.28; Si -1.66 -1.87 -2.10; O -0.12 -2.22 -2.41; O 2.64 1.00 1.75; O 3.05 0.86 -1.08; O -0.11 -3.50 0.51; Si 2.16 2.56 1.25"}, "hops": [{"top_eV": 2.63, "neighbours_at_the_top_Å": "O 2.77, O 2.85, O 2.88, O 2.93, O 2.95, O 3.05, O 3.07, O 3.15, O 3.34, O 3.38", "next_site_eV": 1.79, "neighbours_there_Å": "O 2.67, O 2.83, O 2.86, O 2.89, O 2.94, O 3.03, O 3.12, O 3.22, O 3.40", "guest_moves_Å": 1.0, "film's_largest_move_Å": 3.0, "lesser_sites_passed": 2}, {"top_eV": 2.32, "neighbours_at_the_top_Å": "O 2.55, O 2.57, O 2.71, O 3.02, O 3.06, O 3.08, O 3.19, O 3.39", "next_site_eV": 2.03, "neighbours_there_Å": "O 2.49, O 2.54, O 2.72, O 2.77, O 2.84, O 2.91, O 3.21, O 3.30", "guest_moves_Å": 2.4, "film's_largest_move_Å": 1.7, "lesser_sites_passed": 1}, {"top_eV": 3.22, "neighbours_at_the_top_Å": "O 2.35, O 2.55, O 2.69, O 2.99, O 3.00, O 3.21", "next_site_eV": 2.35, "neighbours_there_Å": "O 2.44, O 2.68, O 2.76, O 2.86, O 2.86, O 2.88, O 2.97, O 2.98", "guest_moves_Å": 3.8, "film's_largest_move_Å": 1.1}, {"top_eV": 3.3, "neighbours_at_the_top_Å": "O 2.47, O 2.60, O 2.71, O 2.76, O 2.88, O 2.89, O 3.02, O 3.16", "next_site_eV": 0.68, "neighbours_there_Å": "O 2.53, O 2.65, O 2.79, O 2.82, O 2.89, O 2.96, O 3.02, O 3.15", "guest_moves_Å": 0.1, "film's_largest_move_Å": 3.0, "lesser_sites_passed": 1}, {"top_eV": 2.51, "neighbours_at_the_top_Å": "O 2.41, O 2.56, O 2.59, O 2.66, O 2.78, O 2.78, O 2.81, O 3.08, O 3.29", "next_site_eV": 1.49, "neighbours_there_Å": "O 2.44, O 2.56, O 2.67, O 2.77, O 2.81, O 2.85, O 2.92, O 3.07, O 3.34", "guest_moves_Å": 3.4, "film's_largest_move_Å": 1.8, "lesser_sites_passed": 1}, {"top_eV": 3.86, "neighbours_at_the_top_Å": "O 2.54, O 2.56, O 2.56, O 2.61, O 2.79, O 3.17, O 3.24, O 3.28, O 3.32", "next_site_eV": 2.74, "neighbours_there_Å": "O 2.47, O 2.54, O 2.63, O 2.65, O 2.66, O 2.67, O 2.71, O 3.14", "guest_moves_Å": 4.6, "film's_largest_move_Å": 3.0, "lesser_sites_passed": 6}], "film's_bonds_changed_at_the_end": {"broken": {"Mg–O": 6}, "made": {"Mg–O": 5}}, "lasting_change_in_the_film_eV": 0.96}}, "cell 2": {"search": "5 paths that a learned potential proposed, 232 pulls and 10 bands met 120 sites and 36 converged saddles, in 13,425 force calls, of which the last 4,786 gained little or nothing.", "barrier_eV": {"r²SCAN": 5.15, "r²SCAN+rVV10": 5.17, "PBEsol": 4.78, "HSE06": 4.96, "DD-PBE0": 4.91}, "r²SCAN": {"lowest_site": {"film's_bonds_changed": {"broken": {"Mg–O": 25}, "made": {"Mg–O": 25}}, "neighbours_Å": "O 2.57, O 2.66, O 2.67, O 2.70, O 2.72, O 2.83, O 3.01, O 3.03", "guest's_Bader_charge_e": 1.66, "cell's_moment_μB": 0, "film's_strain_energy_eV": 2.06, "atoms_within_3.6_Å_of_the_guest_xyz": "O -2.15 1.24 0.66; O -0.76 1.85 -1.76; O 1.78 1.68 -1.07; O 0.47 -0.87 -2.51; O -1.60 -2.20 -0.06; O 1.43 1.30 2.08; O 2.89 -0.25 0.81; O 1.66 -2.54 0.03; Si 0.75 2.26 -2.10; Si 2.55 -1.81 1.16; O -3.16 -0.30 -1.11; O 1.57 -1.77 2.48; Si -2.80 -1.92 -1.09; Mg 1.86 -2.27 -2.06"}, "highest_top": {"distance_from_the_lowest_site_Å": 7.7, "film's_bonds_changed_since_then": {"broken": {"Mg–O": 13}, "made": {"Mg–O": 12}}, "neighbours_Å": "O 2.43, O 2.49, O 2.54, O 2.62, O 2.78, O 3.12", "guest's_Bader_charge_e": 1.61, "cell's_moment_μB": 0, "highest_filled_level": {"over_the_film's_valence_edge_eV": -0.9, "share_on_the_guest": 0.0}, "film's_strain_energy_eV": 5.27, "atoms_within_3.6_Å_of_the_guest_xyz": "O -0.80 -1.86 1.34; O -1.96 -0.69 -1.36; O 1.24 2.03 -0.87; O 2.42 0.17 0.99; O -2.05 1.87 0.13; Si 2.57 1.34 -0.09; O 0.93 2.39 1.77; Mg 0.01 3.21 0.30; O -1.67 0.11 2.82; Mg -2.48 -2.15 -0.13; Si -1.50 -0.64 -2.91; O -0.54 0.62 -3.24; Si -1.28 -1.49 2.82; Mg -3.00 0.91 1.57; O 3.24 0.57 -1.37"}, "hops": [{"top_eV": 4.53, "neighbours_at_the_top_Å": "O 2.40, O 2.54, O 2.54, O 2.56, O 2.80, O 2.93, O 3.01", "next_site_eV": 2.95, "neighbours_there_Å": "O 2.62, O 2.70, O 2.71, O 2.71, O 2.72, O 2.72, O 2.76, O 2.85, O 3.02, Mg 3.03, O 3.29", "guest_moves_Å": 7.1, "film's_largest_move_Å": 0.8, "lesser_sites_passed": 3}, {"top_eV": 3.84, "neighbours_at_the_top_Å": "O 2.61, O 2.69, O 2.70, O 2.70, O 2.72, O 2.78, O 2.81, O 2.86, O 2.97", "next_site_eV": 3.45, "neighbours_there_Å": "O 2.58, O 2.65, O 2.71, O 2.72, O 2.75, O 2.75, O 2.81, O 2.83, O 2.99", "guest_moves_Å": 0.4, "film's_largest_move_Å": 1.9}, {"top_eV": 5.15, "neighbours_at_the_top_Å": "O 2.43, O 2.49, O 2.54, O 2.62, O 2.78, O 3.12", "next_site_eV": 1.66, "neighbours_there_Å": "O 2.59, O 2.62, O 2.70, O 2.70, O 2.84, O 2.90, O 2.96, O 3.02", "guest_moves_Å": 5.2, "film's_largest_move_Å": 0.4, "lesser_sites_passed": 1}], "film's_bonds_changed_at_the_end": {"broken": {"Mg–O": 12}, "made": {"Mg–O": 10}}, "lasting_change_in_the_film_eV": 1.7}}}, "doubts": ["Some of these results are doubtful; see the notes after them."], "notes_on_the_results": {"doubts": ["In cell 1 the guest leaves the film damaged, so a lower way probably exists, which may be a collective one.", "In cell 2 the guest leaves the film damaged, so a lower way probably exists, which may be a collective one."]}, "run_times": ["further relaxations at one charge, in r²SCAN at the searches' cutoff, in our DFT code, 2 runs (111 atoms): 49 to 59 s each on one H100.", "a stretch of the search for hops, in r²SCAN at the searches' cutoff, in our DFT code, 4 runs (111 atoms): 304 to 812 s each on one H100.", "searches for saddles and their ends with a learned potential, and not DFT, 4 runs (111 atoms): 300 to 447 s each on one shared H100.", "saddles from proposed paths, in r²SCAN at the searches' cutoff, in our DFT code, 2 runs (111 atoms): 105 to 112 s each on one H100.", "bands that could complete a lower chain, in r²SCAN at the searches' cutoff, in our DFT code, 2 runs (111 atoms): 23 to 45 s each on one H100.", "single points in r²SCAN, with the search for lower states, in our DFT code, 7 runs (110 to 111 atoms): 100 to 338 s each on 8 vCPUs (AMD EPYC 9755).", "single points in r²SCAN, then r²SCAN+rVV10, then PBEsol, with the search for lower states, in our DFT code, 4 runs (111 atoms): 84 to 102 s each on 8 vCPUs (AMD EPYC 9755).", "single points in HSE06, then DD-PBE0, with the search for lower states, in our DFT code, 4 runs (111 atoms): 14 to 15 s each on one H100.", "relaxations of the film with the guest taken out, in r²SCAN at the searches' cutoff, in our DFT code, 2 runs (110 atoms): 167 to 411 s each on 4 vCPUs (AMD EPYC 9755)."]}